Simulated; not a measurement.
{"formula": "Ba2MnSnTe5", "space_group": "Cmc2_1", "property": "band gap", "method": {"name": "HSE06, without phonons or spin–orbit coupling", "program": "dft", "known_error": "In our tests on eight chalcogenides of divalent manganese, HSE06 missed the measured gap by 0.3 eV on average, and was about 1 eV too narrow in the one oxide."}, "notes": ["Whether the gap is direct is judged in the zone of the magnetic cell, which is twice as large as the crystal's primitive cell and folds its bands.", "Spin–orbit coupling, which is left out, may narrow or close this gap.", "In our tests on 257 tellurides, it took 0.2 eV off the gap in the median, and up to 0.6.", "HSE06 can hold up moments and open a false gap in a compound that is really a metal, as many with one d electron or a mixed valence are.", "HSE06 with spin–orbit coupling isn't set up here for magnets.", "The remaining notes are on the crystal's structure and ground state.", "r²SCAN+rVV10 can give a metal moments that are too large, or that the real one lacks, and can choose the wrong order."], "caution": "The crystal's structure or ground state is in some doubt; see the notes after the results.", "values": {"band_gap_eV": 0.34, "gap_type": "indirect", "least_direct_gap_eV": 0.38, "band_gap_with_spin_orbit_eV": null}, "structure": {"cell": {"a": 4.428, "b": 21.179, "c": 13.589}, "sites": [["Ba", "4a", 0, 0.1259, 0], ["Ba", "4a", 0, 0.1276, 0.3794], ["Mn", "4a", 0, 0.2284, 0.7256], ["Sn", "4a", 0, 0.432, 0.1403], ["Te", "4a", 0, 0.0353, 0.7599], ["Te", "4a", 0, 0.2911, 0.3534], ["Te", "4a", 0, 0.3096, 0.0728], ["Te", "4a", 0, 0.3545, 0.6908], ["Te", "4a", 0, 0.4958, 0.964]], "relaxed_in": "r²SCAN+rVV10", "starting_structure": "a calculated one from the Alexandria database"}, "ground_state": {"method": "r²SCAN+rVV10", "program": "dft", "energy_above_hull_meV_per_atom": 52, "band_gap_eV": 0.0, "band_gap_with_spin_orbit_eV": 0.0, "magnetic_order": "antiferromagnetic", "kind_of_order_is_decided_in_this_method": false}, "notes_on_the_results": {"notes": ["The remaining notes are on the crystal's structure and ground state.", "The magnetic order is undecided, since the lowest states are too close to rank with confidence.", "The ground state's bands, in r²SCAN+rVV10, touch or overlap only slightly, and that functional can close a real gap.", "Spin–orbit coupling takes the ground state's density of states at the Fermi level from 0.08 to 0.05 per eV per atom."]}, "run_times": {"this_property": ["HSE06 single point with band energies, 4 runs (36 atoms, 4 k-points, spin-polarised): from 74 s (bands at 3 k-points) to 4.2 min (bands at 5 k-points) on 32 vCPUs (AMD EPYC), summing to 11 min.", "PBEsol+U single point, 2 runs (36 atoms, 4 k-points, spin-polarised): 16 to 18 s each on 4 vCPUs (AMD EPYC).", "PBEsol+U search for the lowest filling of the orbitals (36 atoms, 4 k-points, spin-polarised, light settings): 89 s on 4 vCPUs (AMD EPYC).", "Together these used 5.8 vCPU-hours."]}}